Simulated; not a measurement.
{"title": "A matched pair for the selective deposition of Ru: Ru(chd)(CO)₃, with EtOH as the inhibitor, on Ru(0001) and on SiO₂", "precursor": "Ru(chd)(CO)₃ [tricarbonyl(1,3-cyclohexadiene)ruthenium]", "inhibitor": "EtOH [ethanol]", "co-reactant": "H₂ [hydrogen]", "series": ["Selective deposition: each precursor, after EtOH [ethanol], on two surfaces. The first is bare Ru(0001), and the second is amorphous SiO₂ with 4.1 OH per nm²", "Selective deposition: Ru(chd)(CO)₃ [tricarbonyl(1,3-cyclohexadiene)ruthenium], after each inhibitor, on two surfaces. The first is bare Ru(0001), and the second is amorphous SiO₂ with 4.1 OH per nm²"], "method": "Plane-wave PAW DFT, on periodic slabs. Learned potentials quenched any glass and proposed the poses and paths, and r²SCAN+rVV10 refined the lowest, so it gives the structures, bond lengths and charges. The other functionals' energies are single points on those structures, with hybrids only where the slab has a gap. A lower pose or path may exist, and only a few sorts of first reaction were searched. On a layer those were up to three sorts at what is left of the surface, and one attack on the inhibitor.", "known_errors": "Such calculations failed our test of whether they predict a measured selectivity. A kinetic rule, which we fixed beforehand, turned their energies into a call of growth on one surface, on the other, or with no selectivity. It was right for 22 of 50 published cases (44%), where always saying “no selectivity” is right for 25. Of the 25 selective cases it got 6 and had 3 backwards, and it called 9 of the other 25 selective. Where all the functionals agreed it was right for 19 of 38. On 24 further cases it got 11, as does that same guess. This tests the slabs, the energies and that rule together, and says nothing of any one energy's accuracy. The simpler comparisons of rates that are given here weren't tested themselves, and neither they nor the methods' agreement should be read as a forecast of whether or where a film grows. Each surface is one small, ideal patch, which is taken to stay as it is. A rate is that of the most reactive site that was found, however scarce, so a face with few such sites can seem as reactive as one with many. Steps, grain boundaries, dirt, later reactions, the precursor's decomposition in the gas and the growth of nuclei are left out, so a ratio of first steps' rates isn't a film's selectivity. This method's transition states missed our check against measurements: r²SCAN+rVV10 put 18 of 19, mostly of small molecules on silicon and metals, lower against the gas than experiments do, and was off by 0.38 eV on average (76% of their mean size, or 3.7 decades in a rate at 250 °C), and rev-vdW-DF2 by 0.30 eV (59%). A second check judged r²SCAN+rVV10's mean errors by pass marks that we fixed beforehand. Its measurements are mostly of small molecules, and its desorptions mostly of weakly bound ones, near 200 K. The 55 free-energy barriers to desorption from metals were 22% off, mostly too high, which passes, but is no better than guessing one value for all (rev-vdW-DF2 was 30% off, mostly too low, and misses). Without Au and Ag r²SCAN+rVV10's error is 32%, which would miss. The 31 on bare oxides and graphite were 18% off, which passes (rev-vdW-DF2 was 29% off, and misses). The 20 prefactors of desorption were 1.5 decades off, mostly too high, which only just passes, but is no better than guessing one value for all. The 16 free-energy barriers to a first reaction on metals were 26% off, mostly too low, which misses (rev-vdW-DF2 was 26% off, mostly too low, and misses). The 14 free-energy barriers to a layer's decomposition on metals were 51% off, mostly too high, which misses, and is no better than guessing one value for all (rev-vdW-DF2 was 50% off, and misses). The worst was four times too high, in a perfect layer that left its fragments no free site, and 3 more layers gave no value. The 10 chances that a precursor reacts at a collision were 4.2 decades off, too high in 8, which misses, and is no better than guessing one value for all (rev-vdW-DF2 was 4.0 decades off, too high in 8, and misses). About half of those references are our estimates from the dose that saturates a face, whereas the calculation is for its best site. The 12 chances that H₂ or CH₄ reacts at a collision with a metal were 1.6 decades off, too high in 12, which passes (rev-vdW-DF2 was 1.0 decades off, too high in 10, and passes). The 43 full layers' densities were 27% off, which misses. On metals the outcome was right for 42 of 43 molecules that react on heating, and 18 of 27 that leave whole, which misses. Another 5 of its slowest cases hadn't ended. No rate was checked for a precursor of Mo, Ru or Hf, on a native oxide, or for any precursor on a layer. The SiO₂ slab isn't in its lowest form. The values here count from the slab as it was prepared, unless they say otherwise.", "definitions": "Energies are electronic ones, in eV, with no zero-point term. A binding energy, a top and a reaction energy count from the surface and the molecule apart, and are negative where they lie lower. A reaction's top is its highest saddle, or what stands in for one, and its products may lie higher still. Its barrier is that top above the whole molecule's bound state, as it's given. No barrier was searched between that state and the gas or a path's start, so the desorption barrier is taken as the binding's size. A reaction's values are those of the site where its path was followed, and its product may lie lower at another. A table of the fastest reaction's rates takes each method's own fastest at each temperature. But on a layer each reaction's way in from the gas was followed too, and gives the top where it's the harder step. A layer's loss counts from the intact layer, with any co-reactant apart. It's that of one of the better-held molecules, so a weaker one may go sooner, and the last ones later. A method that has no value for it is given r²SCAN+rVV10's in the fates. Those and the uptakes are a freshly dosed layer's, before any co-reactant. A star marks what is bound to the surface, and ·H a molecule or ligand that has taken up a hydrogen.", "rates": {"about": "Rates are by transition-state theory, from each named method's energies on r²SCAN+rVV10's structures, with a value for each temperature. The spread is the range of the methods' logarithms. rev-vdW-DF2 and optB88-vdW are close kin, so their agreement shows little. Gases are ideal, with their translation, rigid rotation, symmetry number and spin. Calculated vibrations are r²SCAN+rVV10's harmonic ones, of the whole molecule and of the surface's light atoms that it engages. A small imaginary one counts as real, and any under 50 cm⁻¹ is raised to that. Estimated vibrations come from a rule of ours, which turns a gas's rigid motions into soft vibrations and is fitted to calculated ones, so their prefactors are only typical ones. On 919 calculated states, most of them outside that fit, it misses the free energy's thermal part by 12% on average (about 13-fold in a rate at 280 °C), and by far more with bulky ligands, so it's shifted to match a like calculated state where there is one. For a bulky precursor that is bonded or reacting on an insulator's layer, that shift instead comes from fits of ours to how tightly its structure is held, made on about 4,000 calculated states. With each face left out in turn, they miss those states' thermal part by 5% on average (about threefold in a rate at 250 °C). They're less sure in the most crowded states, and at a top that is no saddle. On a conductor's layer the same fits are used, and are less sure, since they were made on insulators. They're corrected there by half of their mean miss on the clean face, for that precursor or else for others. Every site is taken to cover 0.2 nm², to match the calculated one, to ignore its neighbours and to trap each molecule that strikes it while it's empty. Desorption follows from that by detailed balance. “At once” marks a constant over kT/h, about 10¹³ s⁻¹, where this theory fails and no spread is given. A reaction's rate is how fast an unreacted site is converted for good, if that were its only reaction. A product can fall back until its by-product leaves, or until a further step uses it up, which is assumed to take a second. Only the time that a site spends unreacted is counted, so a rate can exceed that step's. A layer's group that leaves as a molecule counts as lost only once it's in the gas. An H atom that splits off an arriving molecule on a metal is assumed not to return. The rate includes the wait for a molecule, so it can't exceed the collisions, and methods that all reach that limit may still differ on the barrier. Tunnelling, other conformers and a weakly bound molecule's free gliding are left out, so the spread isn't the whole error. These are single steps on an ideal face, and not rates of growth.", "celsius": [150, 250, 350], "pressures_Pa": {"precursor": 10, "inhibitor": 100, "co-reactant": 100}}, "surfaces": {"Ru(0001)": {"is": "bare Ru(0001)", "work_function_eV": {"r²SCAN+rVV10": 5.15}}, "SiO₂": {"is": "amorphous SiO₂ with 4.1 OH per nm²", "note": "This is one patch of 1.5 nm² of one glass, whose sites differ from each other and from other patches'. It has strained small rings, and hollows about 5 Å deep.", "slab's_band_edges_from_the_vacuum_eV": {"r²SCAN+rVV10": {"highest_filled": -8.15, "lowest_empty": -1.93}, "HSE06-D3(BJ)": {"highest_filled": -9.09, "lowest_empty": -1.75}}}}, "precursor_on_the_clean_surfaces": {"Ru(0001)": {"cell": "1.01 nm², 64 atoms before the gas, 3×3 k-points and 540 eV", "whole_molecule": {"held_by": "9 bonds between its C and the face's Ru, 3 bonds between its O and the face's Ru and 3 bonds between its Ru and the face's Ru", "shortest_distances_Å": {"its C to the face's Ru": 2.13, "its O to the face's Ru": 2.13, "its Ru to the face's Ru": 2.76}, "its_most_stretched_bond": "C–O, by 9%", "bader_charge_of_the_bound_molecule_e": -1.49, "binding_energy_eV": {"r²SCAN+rVV10": -4.23, "rev-vdW-DF2": -3.58, "optB88-vdW": -3.28, "spread": "0.95 eV (22%)"}, "vibrations": "calculated", "desorption": {"log10_prefactor_per_second_at_250_C": 20.9, "log10_rate_constant_per_second": {"r²SCAN+rVV10": [-29.4, -19.8, -13.3], "rev-vdW-DF2": [-21.7, -13.5, -8.0], "optB88-vdW": [-18.2, -10.7, -5.6], "spread": [11.2, 9.1, 7.7]}}}, "fastest_reaction_by_r²SCAN+rVV10_at_250_C": {"equation": "Ru(chd)(CO)₃ → Ru(chd)(CO)₂* + CO*", "doubts": ["Some of these results are doubtful; see the notes after them."], "sort": "scission of its Ru–CO bond", "lengths_at_its_top_Å": {"Ru–C, parting": 2.95}, "bader_charge_of_the_gas's_atoms_at_its_end_e": -1.12, "reaction_energy_eV": {"r²SCAN+rVV10": -4.79, "rev-vdW-DF2": -4.15, "optB88-vdW": -3.99, "spread": "0.80 eV (17%)"}, "vibrations": "calculated", "log10_prefactor_per_second_at_250_C": 13.0, "notes_on_the_results": {"doubts": ["Its reaction energy is that of a lower form of the product, to which no way was calculated."]}}, "other_reactions": [{"equation": "Ru(chd)(CO)₃ → C₉H₇O₃Ru* + H*, by C–H scission", "doubts": ["Some of these results are doubtful; see the notes after them."], "r²SCAN+rVV10": {"reaction_energy_eV": -3.67}, "notes_on_the_results": {"doubts": ["Another proposed path, which might be lower, came to nothing in DFT."]}}]}, "SiO₂": {"cell": "1.45 nm², 101 atoms before the gas, 1×1 k-points and 540 eV", "whole_molecule": {"held_by": "2 hydrogen bonds between its O and the face's H", "shortest_distances_Å": {"its O to the face's H": 1.79}, "bader_charge_of_the_bound_molecule_e": 0.03, "binding_energy_eV": {"r²SCAN+rVV10": -0.96, "rev-vdW-DF2": -0.81, "optB88-vdW": -1.17, "HSE06-D3(BJ)": -1.04, "ωB97M-V": -0.96, "spread": "0.36 eV (37%)"}, "vibrations": "calculated", "desorption": {"log10_prefactor_per_second_at_250_C": 19.0, "log10_rate_constant_per_second": {"r²SCAN+rVV10": [8.9, 10.8, 12.1], "rev-vdW-DF2": [10.7, 12.3, "at once"], "optB88-vdW": [6.4, 8.8, 10.4], "HSE06-D3(BJ)": [7.9, 10.1, 11.5], "ωB97M-V": [8.9, 10.8, 12.1], "spread": [4.3, 3.5, null]}}}, "fastest_reaction_by_r²SCAN+rVV10_at_250_C": {"equation": "Ru(chd)(CO)₃ → Ru(chd)(CO)₂* + CO", "doubts": ["Some of these results are doubtful; see the notes after them."], "sort": "loss of its CO to the gas", "lengths_at_its_top_Å": {"Ru–C, parting": 3.04, "Ru–O, forming": 2.7}, "reaction_energy_with_the_by_product_in_the_gas_eV": {"r²SCAN+rVV10": 0.91, "rev-vdW-DF2": 0.96, "optB88-vdW": 0.65, "HSE06-D3(BJ)": 0.76, "ωB97M-V": 0.55, "spread": "0.41 eV (45%)"}, "the_same_with_the_product_settled_to_a_lower_form_which_the_rates_do_not_use_eV": {"r²SCAN+rVV10": 0.72, "rev-vdW-DF2": 0.78, "optB88-vdW": 0.41, "HSE06-D3(BJ)": 0.58, "ωB97M-V": 0.39, "spread": "0.39 eV (54%)"}, "desorption_barrier_of_the_by_product_eV": {"r²SCAN+rVV10": 0.13, "rev-vdW-DF2": 0.11, "optB88-vdW": 0.16, "HSE06-D3(BJ)": 0.14, "ωB97M-V": 0.12, "spread": "0.05 eV (38%)"}, "vibrations": "calculated and estimated", "log10_prefactor_per_second_at_250_C": 14.9, "notes_on_the_results": {"doubts": ["Another proposed path, which might be lower, came to nothing in DFT."]}}, "other_reactions": [{"equation": "O–H* + Ru(chd)(CO)₃ → O–Ru(CO)₃(chd·H)*", "doubts": ["Its top is the highest structure on the lowest way through all that DFT's search calculated, and may be no true saddle."], "r²SCAN+rVV10": {"reaction_energy_eV": -0.69}, "notes_on_the_results": {"doubts": ["At 250 °C its product mostly falls back."]}}]}}, "inhibitor_on_the_clean_surfaces": {"Ru(0001)": {"cell": "1.01 nm², 64 atoms before the gas, 3×3 k-points and 540 eV", "whole_molecule": {"held_by": "1 bond between its O and the face's Ru", "shortest_distances_Å": {"its O to the face's Ru": 2.25}, "bader_charge_of_the_bound_molecule_e": 0.02, "binding_energy_eV": {"r²SCAN+rVV10": -1.01, "rev-vdW-DF2": -0.82, "optB88-vdW": -0.85, "spread": "0.19 eV (19%)"}, "vibrations": "calculated", "desorption": {"log10_prefactor_per_second_at_250_C": 16.4, "log10_rate_constant_per_second": {"r²SCAN+rVV10": [5.4, 7.5, 8.9], "rev-vdW-DF2": [7.6, 9.3, 10.5], "optB88-vdW": [7.2, 9.0, 10.2], "spread": [2.2, 1.8, 1.6]}}}, "fastest_reaction_by_r²SCAN+rVV10_at_250_C": {"equation": "EtOH → C₂H₅O* + H*, by C–H scission", "doubts": ["Some of these results are doubtful; see the notes after them."], "sort": "scission of one of its C–H bonds", "lengths_at_its_top_Å": {"C–H, parting": 1.52}, "bader_charge_of_the_gas's_atoms_at_its_end_e": -0.55, "vibrations": "calculated", "log10_prefactor_per_second_at_250_C": 12.0, "notes_on_the_results": {"doubts": ["By r²SCAN+rVV10 at 250 °C its H could return within a second, so its rate holds only if that H is carried off."]}}, "other_reactions": [{"equation": "EtOH → OEt* + H*, by O–H scission"}]}, "SiO₂": {"cell": "1.45 nm², 101 atoms before the gas, 1×1 k-points and 540 eV", "whole_molecule": {"held_by": "1 hydrogen bond between its O and the face's H and 1 hydrogen bond between its H and the face's O", "shortest_distances_Å": {"its O to the face's H": 1.59, "its H to the face's O": 1.91}, "bader_charge_of_the_bound_molecule_e": 0.04, "binding_energy_eV": {"r²SCAN+rVV10": -1.0, "rev-vdW-DF2": -0.98, "optB88-vdW": -1.11, "HSE06-D3(BJ)": -1.01, "ωB97M-V": -0.96, "spread": "0.15 eV (15%)"}, "vibrations": "calculated", "desorption": {"log10_prefactor_per_second_at_250_C": 17.0, "log10_rate_constant_per_second": {"r²SCAN+rVV10": [6.3, 8.3, 9.7], "rev-vdW-DF2": [6.5, 8.5, 9.9], "optB88-vdW": [5.0, 7.3, 8.8], "HSE06-D3(BJ)": [6.1, 8.2, 9.6], "ωB97M-V": [6.7, 8.7, 10.0], "spread": [1.4, 1.2]}}}, "fastest_reaction_by_r²SCAN+rVV10_at_250_C": {"equation": "OH* + EtOH → OEt* + H₂O", "doubts": ["Some of these results are doubtful; see the notes after them."], "sort": "condensation of its O–H with the face's O–H group", "lengths_at_its_top_Å": {"O–H, parting": 1.16, "Si–O, forming": 1.79, "H–O, forming": 1.18}, "reaction_energy_with_the_by_product_in_the_gas_eV": {"r²SCAN+rVV10": -0.16, "rev-vdW-DF2": -0.16, "optB88-vdW": -0.21, "HSE06-D3(BJ)": -0.16, "ωB97M-V": -0.19, "spread": "0.05 eV (31%)"}, "desorption_barrier_of_the_by_product_eV": "The products lie under 0.1 eV higher apart than where the path ended, which may be a strained state.", "vibrations": "calculated", "log10_prefactor_per_second_at_250_C": 11.5, "notes_on_the_results": {"doubts": ["A stretch of its way has no located saddle, and a higher one may lie there.", "One of its bonds parts where no saddle was located, so its saddle is that of another stage."]}}, "other_reactions": [{"equation": "EtOH → OEt* + H*, by O–H scission, opening one of the face's Si–O bonds", "notes_on_the_results": {"doubts": ["At 250 °C its product mostly falls back.", "A path with a saddle 0.37 eV lower was passed over, for its poorer product or its other stages."]}}]}}, "inhibitor_layers": {"Ru(0001)": {"form": "a layer of C₂H₅O from EtOH, held by O–Ru bonds (EtOH → C₂H₅O* + ½ H₂)", "molecules_in_the_cell": 9, "molecules_per_nm2": 5.7, "height_Å": 4.6, "bonds_to_the_face": {"O–Ru": {"for_each_molecule": 2.6, "mean_Å": 2.17}}, "share_of_the_face_hidden_from_above": 0.93, "widest_opening_from_above_Å": 1.1, "widest_opening_with_one_missing_Å": 1.6, "energy_of_adding_the_first_eV": {"r²SCAN+rVV10": -1.15, "rev-vdW-DF2": -1.01, "optB88-vdW": -1.08, "spread": "0.14 eV (12%)"}, "loss_by_heat": {"equation": "C₂H₅O* → C₂H₄O + H*", "doubts": ["Some of these results are doubtful; see the notes after them."], "note": "In r²SCAN+rVV10 its top is crossed far faster than this, and the rate is set by the escape of what leaves.", "reaction_energy_with_the_by_product_adsorbed_eV": {"r²SCAN+rVV10": -0.02, "rev-vdW-DF2": -0.02, "optB88-vdW": 0.07, "spread": "0.09 eV"}, "reaction_energy_with_the_by_product_in_the_gas_eV": {"r²SCAN+rVV10": 1.34, "rev-vdW-DF2": 1.13, "optB88-vdW": 1.29, "spread": "0.21 eV (16%)"}, "vibrations": "calculated", "log10_rate_per_molecule_per_second": {"r²SCAN+rVV10": [3.2, 6.1, 8.0], "rev-vdW-DF2": [5.7, 8.0, 9.2], "optB88-vdW": [4.8, 7.2, 8.6], "spread": [2.5, 1.9, 1.2]}, "notes_on_the_results": {"doubts": ["The layer is crowded, in that its weakest molecule gains 0.6 eV less than a lone one in r²SCAN+rVV10. Any one molecule's loss can relieve that, so a fast loss may only thin the layer."]}}}, "SiO₂": {"form": "a layer of C₂H₅O from EtOH, held by O–Si bonds, in place of some of the face's OH (EtOH + OH* → C₂H₅O* + H₂O)", "molecules_in_the_cell": 5, "molecules_per_nm2": 3.4, "height_Å": 2.1, "bonds_to_the_face": {"O–Si": {"for_each_molecule": 1.0, "mean_Å": 1.61}}, "hydrogen_bonds": {"the face's O–H to its O": {"for_each_molecule": 0.2, "mean_Å": 2.04}}, "share_of_the_face_hidden_from_above": 0.62, "widest_opening_from_above_Å": 4.2, "widest_opening_with_one_missing_Å": 4.8, "face's_protons_left_in_the_cell": {"O–H": 1}, "energy_of_adding_the_first_eV": {"r²SCAN+rVV10": -0.2, "rev-vdW-DF2": -0.21, "optB88-vdW": -0.29, "HSE06-D3(BJ)": -0.23, "ωB97M-V": -0.24, "spread": "0.09 eV (45%)"}, "loss_by_heat": {"equation": "C₂H₅O* + H* → EtOH", "doubts": ["Some of these results are doubtful; see the notes after them."], "reaction_energy_with_the_by_product_in_the_gas_eV": {"r²SCAN+rVV10": 2.22, "rev-vdW-DF2": 2.04, "optB88-vdW": 2.22, "HSE06-D3(BJ)": 2.13, "ωB97M-V": 2.23, "spread": "0.19 eV (9%)"}, "vibrations": "calculated", "log10_rate_per_molecule_per_second": {"r²SCAN+rVV10": [-8.2, -3.4, -0.4], "rev-vdW-DF2": [-6.0, -1.8, 0.8], "optB88-vdW": [-8.2, -3.4, -0.2], "HSE06-D3(BJ)": [-7.1, -2.7, 0.0], "ωB97M-V": [-8.3, -3.6, -0.7], "spread": [2.3, 1.8, 1.5]}, "notes_on_the_results": {"doubts": ["Another proposed path, which might be lower, came to nothing in DFT.", "The step C₂H₅O* + H* → EtOH uses up a cell's 1 remaining acidic H, so by itself it can take at most 1 of its 5 molecules, and only thins the layer."]}}, "loss_by_H₂": {"equation": "C₂H₅O* + H₂ → EtOH + H*", "doubts": ["Some of these results are doubtful; see the notes after them."], "reaction_energy_with_the_by_product_in_the_gas_eV": {"r²SCAN+rVV10": 1.33, "rev-vdW-DF2": 1.22, "optB88-vdW": 1.37, "HSE06-D3(BJ)": 1.21, "ωB97M-V": 1.31, "spread": "0.16 eV (12%)"}, "vibrations": "calculated", "log10_rate_per_molecule_per_second": {"r²SCAN+rVV10": [-22.4, -17.4, -14.0], "rev-vdW-DF2": [-21.8, -16.9, -13.6], "optB88-vdW": [-22.5, -17.4, -14.0], "HSE06-D3(BJ)": [-22.2, -17.2, -13.8], "ωB97M-V": [-23.6, -18.4, -14.8], "spread": [1.8, 1.5, 1.2]}, "notes_on_the_results": {"doubts": ["One of its bonds parts where no saddle was located, so its saddle is that of another stage."]}}, "notes_on_the_results": {"doubts": ["By r²SCAN+rVV10 this form wouldn't be taken up in 100 s at 100 Pa and then stay for a second, between 100 and 300 °C, so the layer may not form."]}}}, "precursor_on_a_full_layer": {"Ru(0001)": {"note": "These take the layer as given, though r²SCAN+rVV10 doesn't show it to stay at 150 or 250 or 350 °C.", "cell": "1.57 nm², with 172 atoms in the slab and its layer, 2×2 k-points and a cutoff of 540 eV", "doubts": ["Some of these results are doubtful; see the notes after them."], "whole_molecule": {"held_by": "no bond or hydrogen bond, going by distances", "shortest_distances_Å": {"its H to an inhibitor's C": 2.67}, "height_of_its_Ru_above_the_undisturbed_layer's_highest_heavy_atom_Å": 3.3, "bader_charge_of_the_bound_molecule_e": -0.01, "binding_energy_eV": {"r²SCAN+rVV10": -0.48, "rev-vdW-DF2": -0.4, "optB88-vdW": -0.61, "spread": "0.21 eV (44%)"}, "vibrations": "estimated", "desorption": {"log10_rate_constant_per_second": {"r²SCAN+rVV10": ["at once", "at once", "at once"], "rev-vdW-DF2": ["at once", "at once", "at once"], "optB88-vdW": [12.1, "at once", "at once"]}}}, "other_reactions": [{"equation": "Ru(chd)(CO)₃ → C₉H₇O₃Ru* + H*, by C–H scission", "doubts": ["Its product was made from a whole precursor that had reached the metal, by moving one H atom, and no path to that form was searched.", "Some of these results are doubtful; see the notes after them."], "r²SCAN+rVV10": {"reaction_energy_eV": -1.92}, "notes_on_the_results": {"doubts": ["Its saddle wasn't followed down to the reactants and the products.", "The search moved inhibitors by up to 3.2 Å across the face, and the energies include that. No barrier to those moves was calculated, so the layer may block more than this shows."]}}], "notes_on_the_results": {"doubts": ["The whole precursor also has a lower state between the inhibitors. In r²SCAN+rVV10 it lies at -1.70 eV from the gas, and a held structure on that way in at +0.23. The rates don't wait in it, and so may be too high where it's cool."]}}, "SiO₂": "It wasn't calculated, since this layer isn't shown to stay at any of these temperatures, by any of the methods."}, "precursor_on_a_layer_with_one_molecule_missing": {"Ru(0001)": {"note": "These take the layer as given, though r²SCAN+rVV10 doesn't show it to stay at 150 or 250 or 350 °C.", "cell": "1.57 nm², with 164 atoms in the slab and its layer, 2×2 k-points and a cutoff of 540 eV", "whole_molecule": {"held_by": "no bond or hydrogen bond, going by distances", "shortest_distances_Å": {"its H to an inhibitor's H": 2.14}, "height_of_its_Ru_above_the_undisturbed_layer's_highest_heavy_atom_Å": 2.7, "bader_charge_of_the_bound_molecule_e": -0.01, "binding_energy_eV": {"r²SCAN+rVV10": -0.68, "rev-vdW-DF2": -0.6, "optB88-vdW": -0.88, "spread": "0.28 eV (41%)"}, "vibrations": "estimated", "desorption": {"log10_prefactor_per_second_at_250_C": 18.1, "log10_rate_constant_per_second": {"r²SCAN+rVV10": [11.3, 12.6, "at once"], "rev-vdW-DF2": [12.2, "at once", "at once"], "optB88-vdW": [8.9, 10.7, 11.9], "spread": [3.3, null, null]}}}, "fastest_reaction_by_r²SCAN+rVV10_at_250_C": {"equation": "Ru(chd)(CO)₃ → C₉H₇O₃Ru* + H*, by C–H scission", "doubts": ["Some of these results are doubtful; see the notes after them."], "sort": "scission of one of its C–H bonds", "lengths_at_its_top_Å": {"C–H, parting": 1.19}, "reaction_energy_eV": {"r²SCAN+rVV10": -0.91, "rev-vdW-DF2": -0.19, "optB88-vdW": -0.33, "spread": "0.72 eV (79%)"}, "vibrations": "estimated", "log10_prefactor_per_second_at_250_C": 10.6, "notes_on_the_results": {"doubts": ["By r²SCAN+rVV10 at 250 °C its H could return within a second, so its rate holds only if that H is carried off.", "Its saddle wasn't followed down to the reactants and the products.", "The search moved inhibitors by up to 2.7 Å across the face, and the energies include that. No barrier to those moves was calculated, so the layer may block more than this shows."]}}}, "SiO₂": "It wasn't calculated, since this layer isn't shown to stay at any of these temperatures, by any of the methods."}, "comparison": {"about": "These are calculated steps on ideal slabs, and no forecast of whether or where a film grows, even where the methods agree. A rule that we built on such steps called 22 of 50 published cases of selective deposition rightly (44%), where always saying “no selectivity” gets 25. What follows comes from the same states as the rates above. The precursor's uptake is how often an empty site gains it for at least a second. Where the bound molecule stays that long, every collision is assumed to count, less any that a calculated saddle before that state turns back. Otherwise it's the collisions times the chance of its likeliest reaction that leaves its central atom there. It has a range where a product can fall back or carry that atom off, or where the whole molecule, if it ignored its neighbours, would fill most sites but leaves within a second, as the further step that uses that state up takes a second or no time. Where r²SCAN+rVV10 has a by-product leave within that second, its calculated exit is the further step, and gives no range. By our own criterion the inhibitor stays where a lone molecule takes the layer's form within 100 s at 100 Pa, and then can't return to the gas within a second. A form that loses an H to a metal, or an acidic one to a bare metallic nitride's N or a metal's adsorbed O (whose hop to the metal is assumed), stays instead unless it's over 0.2 eV uphill in free energy, with that H adsorbed or gone as H₂ at 0.1 Pa, and always where we lack the H's energy. The layer is then taken to be complete, unless heat removes one of its molecules, or takes one over the top of a scission on a metal (other than a β hydrogen's), within a second, which may only thin it, and the precursor then has no rate. Nor has it where a form that wouldn't last crosses such a top, or loses one of two fragments other than H, sooner than it returns to the gas. Otherwise, where no form stays the surface is taken to be clean, though a few molecules may still break there, and where only another form does, whose layer wasn't calculated, the precursor has no rate. A layer is full by our own cut-off on what a further molecule gains, and a missing molecule's site is as it was before the inhibitor came. Further bonds, cross-links and reactions of a molecule's leftover ligands are left out, and only a few sorts of loss were searched. A form that has given off a by-product is assumed not to return, though on a hydroxylated oxide it might, by taking a neighbouring OH's proton.", "the_inhibitor's_fate": {"Ru(0001)": {"r²SCAN+rVV10": ["thins or decomposes", "thins or decomposes", "thins or decomposes"], "rev-vdW-DF2": ["thins or decomposes", "thins or decomposes", "thins or decomposes"], "optB88-vdW": ["thins or decomposes", "thins or decomposes", "thins or decomposes"]}, "SiO₂": {"r²SCAN+rVV10": ["reacts too slowly to stay", "reacts too slowly to stay", "reacts too slowly to stay"], "rev-vdW-DF2": ["reacts too slowly to stay", "reacts too slowly to stay", "reacts too slowly to stay"], "optB88-vdW": ["reacts too slowly to stay", "reacts too slowly to stay", "reacts too slowly to stay"], "HSE06-D3(BJ)": ["reacts too slowly to stay", "reacts too slowly to stay", "reacts too slowly to stay"], "ωB97M-V": ["reacts too slowly to stay", "reacts too slowly to stay", "reacts too slowly to stay"]}}, "log10_of_the_precursor's_uptake_on_Ru(0001)_over_that_on_SiO₂": {"without the inhibitor": {"r²SCAN+rVV10": ["4.6 to 12.4", "4.8 to 13.5", "4.9 to 12.0"], "rev-vdW-DF2": ["5.1 to 14.5", "5.2 to 14.6", "5.3 to 12.9"], "optB88-vdW": ["1.5 to 10.0", "2.3 to 10.7", "2.8 to 9.7"], "spread": [4.5, 3.9, 3.2]}}, "at_250_C": {"the inhibitor": "By r²SCAN+rVV10, on Ru(0001) the inhibitor thins or decomposes, and on SiO₂ it reacts too slowly to stay. On Ru(0001) the layer's form lasts only if the H that it loses is carried off. On Ru(0001) heat removes a better-held molecule of the layer in about 10^-6 s (C₂H₅O* → C₂H₄O + H*, +1.3 eV). What that leaves can differ from the calculated gap. On SiO₂ the inhibitor would react in about 10^2.5 s, so a longer dose or a slightly lower barrier would leave some of it.", "without the inhibitor": "By r²SCAN+rVV10, on Ru(0001) the precursor binds by 4.2 eV and stays, and is assumed to be taken up at every collision, which is an upper limit, as any barrier on its way in is left out. On SiO₂ the precursor is taken up by reacting (Ru(chd)(CO)₃ → Ru(chd)(CO)₂* + CO), at about 10^-9 s⁻¹, or at very roughly 10^-1 s⁻¹ if the product of another path (O–H* + Ru(chd)(CO)₃ → O–Ru(CO)₃(chd·H)*), which can fall back, is used up at once. On SiO₂ that reaction may have an easier way than the one that is given, so the rate may be too low. Its calculated uptake is at least tenfold faster on Ru(0001) by all 3 methods."}}, "run_times": {"about": "Measured hours of all the calculations that this pair draws on, most of which other records share. A card is a GPU.", "programs": ["dft", "dft", "PET-MAD-S 1.6.0", "dft-python", "simple-dftd3 1.7"], "r²SCAN+rVV10": {"core_hours": 2129.54, "card_hours": 0.29}, "rev-vdW-DF2": {"core_hours": 369.47}, "optB88-vdW": {"core_hours": 330.85}, "HSE06-D3(BJ)": {"core_hours": 1.15, "card_hours": 0.16}, "ωB97M-V": {"core_hours": 10.1, "card_hours": 0.31}, "searches, and other runs": {"core_hours": 838.75, "card_hours": 0.31}}}